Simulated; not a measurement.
{"formula": "Na2FeF5", "space_group": "C2/c", "property": "refractive index and optical absorption", "method": {"name": "r²SCAN+U by independent particles, moved to HSE06's gap, without excitons, local fields, phonons or spin–orbit coupling", "program": "dft", "known_error": "We have no test on magnets, and in our tests on 54 other crystals with direct gaps over 1.2 eV, it missed the refractive index measured below the gap by 3% on average."}, "notes": ["In a magnet one shift for all transitions is crude, and those within an ion's own shell, which colour many such crystals, are missing.", "The onsets share the error of HSE06's gap. In our tests on 44 magnetic insulators of 3d metals, HSE06 missed the measured gap, mostly an edge of absorption, by 0.7 eV on average, and was usually too wide.", "Coordinates of k are in the reciprocal axes of the conventional cell.", "The remaining notes are on the crystal's structure and ground state.", "In our tests on five chlorides and bromides, the gap in r²SCAN with a U was up to 1.5 eV too narrow. We have tested no fluoride, whose gap may be several eV too narrow.", "r²SCAN+U can choose the wrong magnetic order, or give one to a crystal that really has none."], "caution": "Some of these results are doubtful; see the notes after them.", "values": {"refractive_index_at_long_wavelengths": 1.43, "electronic_permittivity": 2.03, "refractive_index_at_589_nm": 1.44, "refractive_index_at_589_nm_by_polarisation": {"along c": 1.42, "along b": 1.45, "perpendicular to the bc plane": 1.45}, "birefringence_at_long_wavelengths": 0.029, "birefringence_at_589_nm": 0.031, "abbe_number": 46, "onset_of_direct_absorption_at_1_per_μm_eV": 5.77, "onset_above_band_gap_eV": 0.8, "onset_of_direct_absorption_at_10_per_μm_eV": 5.82, "direct_absorption_at_589_nm_per_μm": 0, "efficiency_of_an_ideal_solar_cell_0.5_μm_thick_by_direct_absorption_percent": 0.0}, "structure": {"cell": {"a": 11.516, "b": 5.398, "c": 7.442, "beta": 113.36}, "sites": [["Na", "8f", 0.1393, 0.5006, 0.2575], ["Fe", "4a", 0, 0, 0], ["F", "4e", 0, 0.8475, 0.25], ["F", "8f", 0.0713, 0.3059, 0.4613], ["F", "8f", 0.1647, 0.1358, 0.1354]], "relaxed_in": "r²SCAN+U (U = 2.5 eV on Fe)", "starting_structure": "a calculated one from the Alexandria database"}, "ground_state": {"method": "r²SCAN+U", "program": "dft", "energy_above_hull_meV_per_atom": 11, "magnetic_order": "antiferromagnetic"}, "notes_on_the_results": {"notes": ["Every transition is moved up by 1.34 eV, which makes the least direct gap 4.99 eV, as in HSE06. That is also its band gap, to within 0.02 eV.", "The transition across r²SCAN+U's least direct gap, at the zone-boundary point k = (0, 0, 0.5), is forbidden or nearly so: its Kane energy 2|p|²/m is under 0.01 eV. No transition at that point up to 3.0 eV higher has a mean Kane energy of 1 eV.", "Direct absorption that is under 1 per μm, but can still matter in a thick piece, begins at the least direct gap of 4.99 eV.", "Some polarisation reaches 1 per μm at 5.23 eV, but from 5.30 to 5.76 eV none does, and only at 5.82 eV do they all. The first polarisation lies nearly perpendicular to the bc plane and the last nearly perpendicular to the bc plane, 1° apart. In between, the strongest absorption falls back to 0.00 per μm, at 5.45 eV.", "Up to 12 eV, the mean ε₂, smoothed by 0.1 eV, has 6 peaks, of which the lowest in energy and the most prominent are 1.9 at 6.6 eV, 1.0 at 7.9 eV, 1.2 at 8.5 eV and 0.76 at 9.9 eV.", "A weaker band lies below the main absorption, and the onset at 1 per μm may be either's."]}, "run_times": {"this_property": ["HSE06 single point with band energies (16 atoms, 30 k-points, bands at 6 k-points, spin-polarised): 29 s on 16 vCPUs (Intel Xeon 6975P-C).", "r²SCAN+U single point with independent-particle optics (16 atoms, 200 k-points, 100-point k-mesh for the optics, 126 bands, k·p interpolation between the k-points, spin-polarised): 96 s on 16 vCPUs (Intel Xeon).", "r²SCAN+U single point with independent-particle optics (16 atoms, 200 k-points, 1 k-point for the optics, 38 empty bands, spin-polarised): 54 s on 16 vCPUs (Intel Xeon).", "Together these used 48 vCPU-minutes."]}}